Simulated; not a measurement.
{"formula": "ZnFe3O(PO4)3", "space_group": "P2_1/m", "property": "magnetic ground state among collinear orders", "method": {"name": "r²SCAN+U (U = 2.5 eV on Fe)", "program": "dft", "known_error": "On oxides and halides with a U in our tests, it told rightly whether a magnet has a net moment or is an antiferromagnet in 158 of 184, missed measured ordered moments by 0.3 μB on average, and gave an order to 10 of 11 that really have none. Its competing phases and elements may have used any of our builds. Put on one zero, their energies agreed within 0.13 meV per atom in nine of ten, but about one magnetic run in fifty ended in another state."}, "notes": ["The moments are spins alone, and a site's is that within a sphere whose radius is about 0.4 of its atom's shortest bond.", "A label such as Fe1 counts that element's sites, in the structure's order.", "In our tests on oxides, the gap in r²SCAN with a U missed measured ones by 0.5 eV on average, and was about as often too wide as too narrow."], "caution": "Some of these results are doubtful; see the notes after them.", "values": {"magnetic_order": "ferrimagnetic", "kind_of_order_is_decided_in_this_method": true, "net_moment_μB_per_formula_unit": 5.0, "magnetisation_T": 0.25, "site_moments_μB": {"Fe1": 4.03, "Fe2": -3.84, "Fe3": 3.92, "O1": 0.11, "O3": -0.07, "O6": 0.1, "O7": 0.11, "O8": 0.07, "O9": 0.07, "O10": -0.06}, "list_of_orders": [{"order": "the ground state's order (spins opposed in none of the Fe1–Fe1 pairs at 3.17 Å, all of the Fe1–Fe2 pairs at 3.45 Å, all of the Fe2–Fe3 pairs at 3.47 Å, none of the Fe3–Fe3 pairs at 4.57 Å and none of the Fe1–Fe3 pairs at 4.97 Å)", "energy_meV_per_magnetic_atom": -76}, {"order": "spins opposed in none of the Fe1–Fe1 pairs at 3.17 Å, all of the Fe1–Fe2 pairs at 3.45 Å, all of the Fe2–Fe3 pairs at 3.47 Å, all of the Fe3–Fe3 pairs at 4.57 Å and all of the Fe1–Fe3 pairs at 4.97 Å", "energy_meV_per_magnetic_atom": -75}, {"order": "spins opposed in none of the Fe1–Fe1 pairs at 3.17 Å, all of the Fe1–Fe2 pairs at 3.45 Å, all of the Fe2–Fe3 pairs at 3.47 Å, all of the Fe3–Fe3 pairs at 4.57 Å and none of the Fe1–Fe3 pairs at 4.97 Å", "energy_meV_per_magnetic_atom": -75}, {"order": "spins opposed in all of the Fe1–Fe1 pairs at 3.17 Å, half of the Fe1–Fe2 pairs at 3.45 Å, all of the Fe2–Fe3 pairs at 3.47 Å, none of the Fe3–Fe3 pairs at 4.57 Å and half of the Fe1–Fe3 pairs at 4.97 Å", "energy_meV_per_magnetic_atom": -51}, {"order": "parallel spins", "energy_meV_per_magnetic_atom": 0}]}, "structure": {"cell": {"a": 7.602, "b": 6.325, "c": 9.855, "beta": 102.44}, "sites": [["Zn", "2e", 0.3729, 0.25, 0.7983], ["Fe", "2a", 0, 0, 0], ["Fe", "2e", 0.3465, 0.25, 0.2223], ["Fe", "2e", 0.7875, 0.25, 0.4149], ["P", "2e", 0.2198, 0.25, 0.5105], ["P", "2e", 0.6741, 0.25, 0.0906], ["P", "2e", 0.7361, 0.25, 0.7461], ["O", "2e", 0.0338, 0.25, 0.4133], ["O", "2e", 0.1236, 0.25, 0.1033], ["O", "2e", 0.3607, 0.25, 0.4223], ["O", "2e", 0.4905, 0.25, -0.0082], ["O", "2e", 0.6172, 0.25, 0.235], ["O", "2e", 0.7865, 0.25, 0.6051], ["O", "2e", 0.9123, 0.25, 0.8604], ["O", "4f", 0.2139, 0.5491, 0.9133], ["O", "4f", 0.247, 0.0634, 0.6153], ["O", "4f", 0.3809, 0.5608, 0.2333]], "relaxed_in": "r²SCAN+U (U = 2.5 eV on Fe)", "starting_structure": "a calculated one from the Materials Project"}, "ground_state": {"method": "r²SCAN+U", "program": "dft", "energy_above_hull_meV_per_atom": 40}, "notes_on_the_results": {"notes": ["By their coarse meshes of k-points, the list's energies can be several meV off.", "Spins are parallel out to 3.16 Å, and opposed in all of the Fe1–Fe2 pairs at 3.43 Å and in all of the Fe2–Fe3 pairs at 3.48 Å.", "This is the lowest state found from 35 collinear starts. The list's distances and energies, per Fe, are from rougher runs with fewer k-points, on the structure relaxed from parallel spins. With the two compared states relaxed and with the full k-points, this state lies 78 meV per Fe below parallel spins. The list leaves out further states, from −74 up."]}}